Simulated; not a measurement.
{"formula": "V6O13", "space_group": "C2/m", "property": "the elastic constants, and the bulk, shear and Young's moduli", "method": {"name": "small strains, starting from the crystal as relaxed in r²SCAN+U (U = 1 eV on V)", "program": "our DFT code", "run_in": "r²SCAN+U", "as_run": ["Our DFT code strained the relaxed crystal, in r²SCAN+U."], "in_general": "The cell is strained slightly along each independent direction, its atoms are relaxed, and the elastic constants are read from the stresses, in the ground state's own method and magnetic order. The moduli are Hill's means for a dense polycrystal at 0 K. They say how a perfect crystal gives at first, and nothing of when it yields or breaks. Our DFT code, VASP or ABINIT gives the forces and stresses, and our own scripts fit the constants to them. Outside our DFT code they also relax the atoms, and they correct VASP's stress for its cutoff."}, "notes": ["Our DFT code strained the relaxed crystal, in r²SCAN+U."], "values": {"bulk_modulus_in_GPa": 177, "shear_modulus_in_GPa": 74, "Young's_modulus_in_GPa": 194}, "structure": {"cell": {"a": 11.919, "b": 3.662, "c": 10.144, "beta": 100.83}, "sites": [["V", "4i", 0.0868, 0, 0.6385], ["V", "4i", 0.1474, 0, 0.0019], ["V", "4i", 0.2125, 0, 0.364], ["O", "2a", 0, 0, 0], ["O", "4i", 0.0607, 0, 0.4069], ["O", "4i", 0.1135, 0, 0.8033], ["O", "4i", 0.1772, 0, 0.1987], ["O", "4i", 0.2482, 0, 0.591], ["O", "4i", 0.3196, 0, 0.9991], ["O", "4i", 0.3806, 0, 0.3852]], "relaxed_in": "r²SCAN+U (U = 1 eV on V)", "starting_structure": "a measured one from the Crystallography Open Database"}, "notes_on_the_results": {"notes": ["Elastic constants in GPa (atoms relaxed under strains of about 2%, x along a and y in the plane of a and b): C₁₁ = 307, C₁₂ = 144, C₁₃ = 95.4, C₂₂ = 355, C₂₃ = 100, C₃₃ = 275, C₄₄ = 62.1, C₅₅ = 66.1, C₆₆ = 54.1, C₁₅ = 1.0, C₂₅ = −0.9, C₃₅ = 9.2, C₄₆ = −0.3.", "A polycrystal, by Hill's mean: bulk modulus 177 GPa, shear modulus 73.7 GPa, Young's modulus 194 GPa, Poisson's ratio 0.32."]}, "run_times": {"this_calculation": ["Our DFT code, r²SCAN+U relaxation in a fixed cell for the elastic constants, 7 runs (19 atoms, 980 k-points, spin-polarised): from 8.1 min (7 steps) to 27 min (8 steps) on 16 vCPUs (AMD EPYC), summing to 1.7 h.", "Our DFT code, r²SCAN+U relaxation in a fixed cell for the elastic constants, 2 runs (19 atoms, 980 k-points, spin-polarised): 2.0 min (5 steps) and 6.0 min (8 steps) on one H100 GPU.", "Together these used 28 vCPU-hours and 8.0 min of an H100."]}}